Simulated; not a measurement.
{"formula": "YAgO3", "space_group": "Pbcm", "property": "lattice thermal conductivity", "of": {"temperature_K": 600}, "method": {"name": "the phonons' Boltzmann equation by relaxation times, with three-phonon and isotope scattering, and wave-like tunnelling between branches, on forces from r²SCAN", "program": "The DFT code and phono3py 4.13, with our own scripts for the force constants", "known_error": "In our tests near 300 K, some in PBEsol, crystals that were too anharmonic for this method or had imaginary modes came out at 0.3 to 4 times the measured value."}, "notes": ["The crystal is taken as perfectly ordered, and any mixing of its elements on one kind of site, as in a solid solution, would usually lower the conductivity, and greatly if their masses differ widely.", "An element's sites are numbered in the order in which the structure lists them.", "Wavevectors q are in the reciprocal axes of the conventional cell.", "The remaining notes are on the crystal's structure and ground state.", "In our tests on oxides and fluorides of Cu or Ag that is beyond divalent, the gap in r²SCAN was typically 45 to 65% narrower than HSE06's, which may itself be too wide."], "caution": "Some of these results are doubtful; see the notes after them.", "values": {"conductivity_W_per_m_K": null}, "structure": {"cell": {"a": 3.755, "b": 12.71, "c": 5.528}, "sites": [["Y", "4d", 0.2403, 0.0769, 0.25], ["Ag", "4d", 0.434, 0.8282, 0.25], ["O", "4c", 0.2935, 0.25, 0], ["O", "8e", 0.2444, 0.576, 0.5007]], "relaxed_in": "r²SCAN", "starting_structure": "a guess, made by putting other elements into a known structure and scaling its cell"}, "ground_state": {"method": "r²SCAN", "program": "dft", "energy_above_hull_meV_per_atom": 29, "magnetic_order": "none"}, "notes_on_the_results": {"notes": ["The conductivity isn't settled, since the fitted force constants give imaginary phonons, among them one of 11i cm⁻¹ at q = (1/2, 0, 0) (in the Brillouin zone of Pbcm), with 67% of its kinetic energy on O (51% on O1 and 16% on O2) and 33% on Ag, so the crystal may be unstable at 0 K in this method, though the error from the fit or the k-points can be as large in a soft mode.", "With the imaginary modes simply left out, phono3py gives 1.9 W/(m K) at 600 K, as a mean over directions, with principal values from 1.4 to 2.7. That is by relaxation times and tunnelling, and without four-phonon scattering. It may be far off, and counts as no value. In our test in DFT, five real crystals with modes of up to 110i cm⁻¹ came out at 0.3 to 1.9 times their measured conductivities.", "In its harmonic spectrum, by frozen waves, a mode at Γ or on the zone's boundary is too soft, beside the calculation's noise, to be sure of its frequency or that it's real."]}, "run_times": {"this_property": ["Drawing of randomly displaced supercells: 3 s on 4 vCPUs (AMD EPYC).", "r²SCAN single point, 74 runs: from 9 s (60 atoms, 10 k-points) to 39 s (100 atoms, 12 k-points) on 16 vCPUs, summing to 25 min.", "r²SCAN DFPT permittivity and Born charges with their ground state (20 atoms, 64 k-points, further k-points of its own for the field's response): 28 s on 16 vCPUs (AMD EPYC).", "phono3py, harmonic phonons, after a fit of force constants to given forces (20 atoms, 351 q-points): 53 s on 16 vCPUs (AMD EPYC).", "phono3py, phonon Boltzmann transport by relaxation times with three-phonon scattering, after a fit of force constants to given forces (20 atoms, 351 q-points): 2.2 min on 16 vCPUs (Intel Xeon).", "Together these used 7.7 vCPU-hours."]}}